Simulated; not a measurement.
{"formula": "Pd3Pt2Sn2", "space_group": "C2/m", "property": "plasma frequency and Fermi velocity", "method": {"name": "r²SCAN", "program": "The DFT code and BoltzTraP2 26.3.1", "known_error": "In our tests on 28 metals, its plasma frequencies missed the measured ones by 13% in the median and were mostly too high, most of all in the magnets Fe and FeSn, at 1.7 and 2.6 times the measured."}, "notes": ["BoltzTraP2 interpolated the bands from 1411 irreducible k-points. The sums over the Fermi surface are at 300 K, without spin–orbit coupling. The plasma frequency is Drude's, unscreened. All electrons are taken to have one mean free path λ, which isn't calculated. Correlations that make electrons heavier are left out."], "values": {"plasma_frequency_eV": 5.84, "rms_fermi_velocity_1e5_m_per_s": 7.72, "resistivity_times_mean_free_path_1e-16_ohm_m2": 11.4, "lowest_plasma_frequency_eV": 5.04, "highest_plasma_frequency_eV": 6.46, "resistivity_times_mean_free_path_along_best_axis_1e-16_ohm_m2": 9.44, "resistivity_times_mean_free_path_along_worst_axis_1e-16_ohm_m2": 15.2}, "structure": {"cell": {"a": 8.776, "b": 4.115, "c": 6.655, "beta": 103.14}, "sites": [["Pd", "2a", 0, 0, 0], ["Pd", "4i", 0.1312, 0, 0.4287], ["Pt", "4i", 0.4025, 0, 0.2476], ["Sn", "4i", 0.3009, 0, 0.8164]], "relaxed_in": "r²SCAN", "starting_structure": "a calculated one from the Alexandria database"}, "ground_state": {"method": "r²SCAN", "program": "dft", "energy_above_hull_meV_per_atom": 77, "magnetic_order": "none"}, "notes_on_the_results": {"notes": ["The plasma frequency is 6.46 eV at 3° from the normal to the bc plane, 5.94 along b and 5.04 at 3° from c, with a root mean square of 5.84. On their own k-mesh, these sums have 0.37 states per eV and atom at the Fermi level.", "The resistivity times λ is 9.44 × 10⁻¹⁶ Ω m² normal to the bc plane, 11.0 along b and 15.2 along c, with a harmonic mean of 11.4."]}, "run_times": {"this_property": ["r²SCAN single point with band energies, 5 runs (7 atoms, 400 k-points): from 10 s (bands at 205 k-points) to 21 s (bands at 320 k-points) on 16 vCPUs (AMD EPYC), summing to 77 s.", "BoltzTraP2, band interpolation and Boltzmann transport, 3 runs (7 atoms, 4 bands): from 9 s (205 irreducible k-points) to 17 s (1,411 irreducible k-points) on 4 vCPUs (AMD EPYC), summing to 36 s.", "Together these used 23 vCPU-minutes."]}}